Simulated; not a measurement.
{"formula": "C40H24N6O8Zn2", "space_group": "P-1", "property": "effective masses", "method": {"name": "r²SCAN+rVV10 without spin–orbit coupling or phonons, as the bare bands' conductivity masses, averaged over each edge's carriers at 300 K", "program": "The DFT code and BoltzTraP2 26.3.1"}, "notes": ["A carrier's mass is the harmonic mean over directions.", "The distance to the next band is the least at one k-point, among the states within 0.1 eV of the edge.", "A density-of-states mass gives the effective density of states at 300 K, and can lie under the conductivity mass where a band isn't parabolic.", "Values are capped at 50 mₑ. A heavier mass is only rough, and the interpolation's noise can make it far too light.", "Coordinates of k are in the reciprocal axes of the conventional cell.", "The remaining notes are on the crystal's structure and ground state.", "The gap in r²SCAN+rVV10 is typically 20 to 30% too narrow, by our tests."], "caution": "Some of these results are doubtful; see the notes after them.", "structure": {"cell": {"a": 7.483, "b": 9.701, "c": 11.237, "alpha": 81.14, "beta": 79.43, "gamma": 76.04}, "sites": [["N", "2i", 0.1377, 0.1122, 0.4696], ["N", "2i", 0.3232, 0.4254, 0.4684], ["N", "2i", 0.3555, 0.8454, 0.8779], ["H", "2i", 0.0588, 0.6578, 0.7496], ["H", "2i", 0.0793, 0.1306, 0.6543], ["H", "2i", 0.1405, 0.635, 0.3639], ["H", "2i", 0.1682, 0.1146, 0.2833], ["H", "2i", 0.1935, 0.5833, 0.1196], ["H", "2i", 0.2509, 0.3252, 0.0908], ["H", "2i", 0.2769, 0.048, 0.7899], ["H", "2i", 0.2658, 0.4735, 0.7645], ["H", "2i", 0.3744, 0.9746, 0.5821], ["H", "2i", 0.3778, 0.867, 0.4229], ["H", "2i", 0.4424, 0.636, 0.9496], ["H", "2i", 0.4351, 0.4532, 0.2507], ["Zn", "2i", 0.2611, 0.9094, 0.0429], ["C", "2i", 0.0336, 0.356, 0.9841], ["C", "2i", 0.031, 0.6985, 0.6581], ["C", "2i", 0.0492, 0.1818, 0.565], ["C", "2i", 0.0711, 0.2007, 0.9701], ["C", "2i", 0.0758, 0.6875, 0.4443], ["C", "2i", 0.096, 0.1724, 0.3602], ["C", "2i", 0.1092, 0.5463, 0.0677], ["C", "2i", 0.1183, 0.6239, 0.559], ["C", "2i", 0.1421, 0.4032, 0.0512], ["C", "2i", 0.254, 0.4854, 0.5712], ["C", "2i", 0.3151, 0.4233, 0.6815], ["C", "2i", 0.3392, 0.9377, 0.7763], ["C", "2i", 0.397, 0.896, 0.6606], ["C", "2i", 0.4328, 0.707, 0.8658], ["C", "2i", 0.4599, 0.7566, 0.2039], ["C", "2i", 0.4474, 0.301, 0.4713], ["C", "2i", 0.4508, 0.2968, 0.6837], ["C", "2i", 0.485, 0.7691, 0.4222], ["C", "2i", 0.4825, 0.7534, 0.6479], ["C", "2i", 0.5007, 0.6585, 0.7538], ["O", "2i", 0.025, 0.8425, 0.0923], ["O", "2i", 0.2018, 0.1201, 0.0212], ["O", "2i", 0.3735, 0.8879, 0.1907], ["O", "2i", 0.4672, 0.6706, 0.1308]], "relaxed_in": "r²SCAN+rVV10", "starting_structure": "a measured one from the Crystallography Open Database"}, "values": {"electron_mass_mₑ": 6.8, "electron_masses_by_direction_mₑ": {"at 10° from [011]": 4.3, "at 12° from the normal to the bc plane": 7.8, "at 14° from [01−1]": 12}, "electron_mass_within_layers_mₑ": 6.4, "electron_density_of_states_mass_mₑ": 5.6, "effective_density_of_conduction_states_at_300_K_per_cm3": 3.3e+20, "conduction_bottom_at": "zone-boundary point k = (0, 0.5, 0)", "distance_to_the_next_conduction_band_eV": 0.0, "hole_mass_mₑ": 4.2, "hole_masses_by_direction_mₑ": {"at 21° from the normal to the bc plane": 2.1, "at 20° from b": 4.0, "normal to the ab plane": "over 50"}, "hole_mass_within_layers_mₑ": 7.0, "hole_density_of_states_mass_mₑ": 4.5, "effective_density_of_valence_states_at_300_K_per_cm3": 2.4e+20, "valence_top_at": "zone-boundary point k = (0.5, 0.5, 0)", "distance_to_the_next_valence_band_eV": 0.09}, "ground_state": {"method": "r²SCAN+rVV10", "program": "dft", "energy_above_hull_meV_per_atom": 209, "magnetic_order": "none"}, "notes_on_the_results": {"notes": ["Holes, whose edge lies at the zone-boundary point k = (0.5, 0.5, 0): 2.14 mₑ at 21° from the normal to the bc plane, 3.96 at 20° from b and 3900 normal to the ab plane, with a harmonic mean of 4.17. Within the layers the mass runs from 3.61 mₑ at 2° from b to 99 at 7° from c, with a harmonic mean of 6.97, or 6.74 with the heavier counted as 50. Their density-of-states mass, with all bands and valleys, is 4.54 mₑ. At the edge's own wavevector, the next band lies 0.20 eV lower. Among the states within 0.1 eV of the edge, that vertical distance falls to about 0.09 eV."], "on_the_method": {"known_error": "We have no test on bands as narrow as its electrons' and holes', whose masses depend strongly on the functional, and whose real carriers often hop as small polarons."}}, "run_times": {"this_property": ["r²SCAN+rVV10 single point with band energies, 6 runs (80 atoms, 12 k-points): from 11 s (bands at 1 k-point) to 2.0 min (bands at 320 k-points) on 16 vCPUs (AMD EPYC), summing to 6.3 min.", "BoltzTraP2, band interpolation and Boltzmann transport (80 atoms, 12 bands, 339 irreducible k-points): 4 s on 4 vCPUs (Intel Xeon).", "Together these used 1.7 vCPU-hours."]}}